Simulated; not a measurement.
{"formula": "LaYAu2Bi4", "space_group": "P4mm", "property": "electric field gradients and quadrupole couplings", "method": {"name": "r²SCAN+rVV10", "program": "dft", "known_error": "These runs use's own PAW data, which differ from the ground state's."}, "notes": ["Spin–orbit coupling is left out, which can move the gradients at and beside Au and Bi. In our tests it moved some heavy elements' by next to nothing, and Bi's in Bi₂Se₃ by over half."], "caution": "Some of these results are doubtful; see the notes after them.", "structure": {"cell": {"a": 4.631, "c": 9.942}, "sites": [["La", "1a", 0, 0, 0], ["Y", "1b", 0.5, 0.5, 0.4702], ["Au", "2c", 0.5, 0, 0.2497], ["Bi", "1a", 0, 0, 0.4325], ["Bi", "1b", 0.5, 0.5, 0.0596], ["Bi", "2c", 0.5, 0, 0.7311]], "relaxed_in": "r²SCAN+rVV10", "starting_structure": "a calculated one from the Open Quantum Materials Database"}, "values": {"sites": {"La": {"Vzz_1e21_V_per_m2": -0.77, "asymmetry": 0.0, "isotope": "139La", "quadrupole_coupling_size_MHz": 3.85, "highest_NQR_line_MHz": 0.825}, "Y": {"Vzz_1e21_V_per_m2": -1.72, "asymmetry": 0.0}, "Au": {"Vzz_1e21_V_per_m2": -4.16, "asymmetry": 0.43, "isotope": "197Au", "quadrupole_coupling_size_MHz": 55.1, "highest_NQR_line_MHz": 28.4}, "Bi1": {"Vzz_1e21_V_per_m2": 44.1, "asymmetry": 0.0, "Vzz_axis": "along c", "isotope": "209Bi", "quadrupole_coupling_size_MHz": 450, "highest_NQR_line_MHz": 75.0}, "Bi2": {"Vzz_1e21_V_per_m2": 50.3, "asymmetry": 0.0, "Vzz_axis": "along c", "isotope": "209Bi", "quadrupole_coupling_size_MHz": 513, "highest_NQR_line_MHz": 85.6}, "Bi3": {"Vzz_1e21_V_per_m2": -65.6, "asymmetry": 0.05, "Vzz_axis": "along c", "isotope": "209Bi", "quadrupole_coupling_size_MHz": 669, "highest_NQR_line_MHz": 111}}}, "ground_state": {"method": "r²SCAN+rVV10", "program": "dft", "energy_above_hull_meV_per_atom": 58, "magnetic_order": "none"}, "notes_on_the_results": {"notes": ["The gradients are for atoms at rest. Vzz is the tensor's principal value of largest size. A coupling is the size of eQVzz/h, for the isotope's tabulated quadrupole moment Q (Stone, IAEA, INDC(NDS)-0833, 2021, and for Bi arXiv:2503.19488). A site's number counts its element's sites in the structure's order.", "By Löwdin's projections in the DFT code, Bi1's p orbital along the axis of Vzz holds 1.08 electrons, and the two across it 1.23 each on average; Bi2's p orbital along the axis of Vzz holds 1.11 electrons, and the two across it 1.23 each on average; Bi3's p orbital along the axis of Vzz holds 1.32 electrons, and the two across it 1.01 each on average. These counts move charge from anions to cations, so they compare only between sites with like neighbours, and to about 0.03 electron. In our tests such counts followed large changes of a gradient, but not always those of about 10%.", "The gradient at Au is less sure than the known error says. Those of linear gold(I) were 11 to 38% too small, and those of square-planar gold(III) up to 1.9 mm/s off, most of all where the measured one is near zero.", "At La, Y and Au, a coarser mesh of k-points may change the gradient by up to a quarter, or by 0.04 × 10²¹ V/m² where it is small."]}, "run_times": {"this_property": ["r²SCAN+rVV10 single point with electric field gradients (8 atoms, 1,960 k-points): 3.1 min on 4 vCPUs (Intel Xeon).", "r²SCAN+rVV10 single point with electric field gradients on a coarser k-mesh as a check (8 atoms, 968 k-points): 64 s on 4 vCPUs (Intel Xeon).", "r²SCAN+rVV10 single point (8 atoms, 432 k-points): 33 s on 4 vCPUs (AMD EPYC).", "Together these used 19 vCPU-minutes."]}}